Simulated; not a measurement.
{"formula": "Ca2NiRhSn4", "space_group": "Amm2", "property": "surface energy and work function", "of": {"face": "(1 0 0)", "terminations": ["half a plane of Sn, with CaNi at 1.47 Å beneath it as cut", "half a plane of Sn, with Sn at 0.69 Å and CaRh at 2.23 Å beneath it as cut"]}, "method": {"name": "r²SCAN on a slab", "program": "dft", "known_error": "In our r²SCAN tests, work functions were 0.2 eV too low on average and up to 0.7 (37 faces of 16 crystals), and five elements' mean surface energies within 21% of measurement; compounds' are untested."}, "notes": ["The slab has no spin, so any moment that Ni would take up at the face is left out.", "The surface stress is rough: in our test on one face of a metal, it went from 0.8 to 1.9 N/m with the mesh and the thickness.", "The cut leaves half of one plane on each side, and a face that ends in a whole plane can have very different values.", "The cut breaks 19.0 Ca–Sn (3.20 to 3.52 Å), 8.4 Ni–Sn (2.66 to 2.70 Å), 8.4 Sn–Sn (2.95 to 3.33 Å) and 2.1 Rh–Sn (2.73 Å) bonds per nm², for the two new faces together.", "The slab's two sides differ, so its energy and stress are their means, and any pair of numbers is in the order of the terminations.", "The slab is bare and stoichiometric. A learned potential (PET-OMat) chose its cut and starting positions, from which r²SCAN relaxed it, with its middle held. A reconstruction may have been missed, and no other thickness was tried.", "The values leave out spin–orbit coupling."], "structure": {"cell": {"a": 7.414, "b": 4.296, "c": 11.02}, "sites": [["Ca", "2a", 0, 0, 0], ["Ca", "2b", 0.5, 0, 0.1267], ["Ni", "2a", 0, 0, 0.2733], ["Rh", "2b", 0.5, 0, 0.8525], ["Sn", "4c", 0.1988, 0, 0.7095], ["Sn", "4c", 0.2924, 0, 0.4138]], "relaxed_in": "r²SCAN", "starting_structure": "a calculated one from the Open Quantum Materials Database", "slab": {"atoms": 32, "thickness_A": 14.8, "surface_cell": {"a": 5.91, "b": 8.48, "gamma": 70.8}}}, "values": {"mean_surface_energy_J_per_m2": 0.93, "work_function_eV": [3.84, 4.57], "mean_tensile_surface_stress_averaged_over_directions_N_per_m": 1.1, "outer_atoms_move_out_from_slab_middle_A": [{"Sn": -0.16}, {"Sn": 0.12}]}, "ground_state": {"method": "r²SCAN", "program": "dft", "energy_above_hull_meV_per_atom": 3, "magnetic_order": "none"}, "notes_on_the_results": {"notes": ["Another cut of this face gives 0.88 J/m², as the mean of its two sides."]}, "run_times": {"this_property": ["The learned potential PET-OMat, first guess at the structure, which DFT may not use (8 atoms): 7 s on 4 vCPUs (AMD EPYC).", "The learned potential PET-OMat, screening and relaxations of candidate slabs, 3 runs (at most 112 atoms): from 34 s (1 face) to 3.5 min (14 faces) on 16 vCPUs, summing to 4.8 min.", "r²SCAN relaxation in a fixed cell, 4 runs (cell with vacuum): from 29 s (16 atoms, 81 k-points, 5 steps) to 4.5 min (32 atoms, 35 k-points, 5 steps) on 16 vCPUs, summing to 7.4 min.", "r²SCAN single point, 8 runs: from 28 s (16 atoms, 169 k-points, cell with vacuum) to 4.3 min (32 atoms, 70 k-points, cell with vacuum) on 16 vCPUs, summing to 12 min.", "Together these used 6.5 vCPU-hours.", "These runs were for 4 cuts of its faces together."]}}